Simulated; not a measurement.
{"series": "β-Hydride elimination from X in WO2X2, in the gas", "what_changes": "the ligand X", "about": "These values are gathered from the members' own records, and the series may have further members that aren't given here. A pair of members is compared in the methods that have both. The methods disagree on it if two put it in opposite orders, each by more than any stated margin, and it's otherwise too close to tell if one is within that margin. Signs are counted likewise. A percentage is null where the mean size is within the margin. Agreement between methods doesn't show that they're right.", "quantities": [{"quantity": "the reaction's enthalpy at 298 K, in kJ/mol", "methods_and_checks": ["Single points, in Gaussian bases, on PBE0-D3(BJ) structures, with shared vibrational and spin–orbit terms. CCSD(T) is in a triple-zeta basis, with MP2's correction to quadruple zeta. A member may never have been made. The check that follows covers only the members that are marked as within it. On 16 measured enthalpies of reductive elimination (of H2, CH4, SiH4 or a halogen, mostly from groups 13 and 14), ωB97M-V is off by a mean of 11 kJ/mol (3.7%), and passes the marks that were set beforehand."], "members": [{"member": "WO2Et2 (X = Et)", "ωB97M-V": 128.2, "PBE0-D3(BJ)": 141.7, "r²SCAN-D4": 137.2, "ωB97M(2)": 129.3, "CCSD(T)": 125.2}, {"member": "WO2(NMe2)2 (X = NMe2, dimethylamido)", "ωB97M-V": 168.3, "PBE0-D3(BJ)": 185.1, "r²SCAN-D4": 181.9, "ωB97M(2)": 174.0, "CCSD(T)": 170.0}, {"member": "WO2(OiPr)2 (X = OiPr, isopropoxo)", "ωB97M-V": 163.7, "PBE0-D3(BJ)": 173.0, "r²SCAN-D4": 175.9, "ωB97M(2)": 168.3, "CCSD(T)": 172.3}], "agreement": {"margin": 4.0, "all methods": {"on_each_member's_sign": {"agree": 3, "disagree": 0}, "on_each_pair's_order": {"agree": 2, "disagree": 0, "too_close_to_tell": 1}}, "PBE0-D3(BJ) against ωB97M-V": {"on_each_member's_sign": {"agree": 3, "disagree": 0}, "on_each_pair's_order": {"agree": 3, "disagree": 0}, "mean_difference": 13.2, "mean_absolute_difference_as_percent_of_the_mean_size": 8.6, "mean_absolute_difference_in_changes_between_members_as_percent_of_their_mean_size": 18.7}, "r²SCAN-D4 against ωB97M-V": {"on_each_member's_sign": {"agree": 3, "disagree": 0}, "on_each_pair's_order": {"agree": 3, "disagree": 0}, "mean_difference": 11.6, "mean_absolute_difference_as_percent_of_the_mean_size": 7.6, "mean_absolute_difference_in_changes_between_members_as_percent_of_their_mean_size": 11.5}, "ωB97M(2) against ωB97M-V": {"on_each_member's_sign": {"agree": 3, "disagree": 0}, "on_each_pair's_order": {"agree": 3, "disagree": 0}, "mean_difference": 3.8, "mean_absolute_difference_as_percent_of_the_mean_size": 2.5, "mean_absolute_difference_in_changes_between_members_as_percent_of_their_mean_size": 11.5}, "CCSD(T) against ωB97M-V": {"on_each_member's_sign": {"agree": 3, "disagree": 0}, "on_each_pair's_order": {"agree": 2, "disagree": 0, "too_close_to_tell": 1}, "mean_difference": 2.43, "mean_absolute_difference_as_percent_of_the_mean_size": 2.9, "mean_absolute_difference_in_changes_between_members_as_percent_of_their_mean_size": 28.9}}}, {"quantity": "the saddle point's enthalpy over the separate reactants at 298 K, in kJ/mol", "methods_and_checks": ["Single points, in Gaussian bases, on PBE0-D3(BJ) structures, with shared vibrational and spin–orbit terms. CCSD(T) is in a triple-zeta basis, with MP2's correction to quadruple zeta. A member may never have been made. The check that follows covers only the members that are marked as within it. A check on 9 measured activation energies (of β-hydride elimination from alkyls of B, Al and Ga, and of the decay of SiH4, Si2H6 and GeH4) missed its marks, as only 5 gave a saddle in PBE0. With ωB97M-V added for such saddles, 9 of the same cases give one, and ωB97M-V is off by a mean of 10 kJ/mol (6.3%), and most on Si2H6, whose saddle lies under its products. Its changes between like molecules are 83% off, and too few are clear for a verdict."], "members": [{"member": "WO2(NMe2)2 (X = NMe2, dimethylamido)", "ωB97M-V": 214.7, "PBE0-D3(BJ)": 215.2, "r²SCAN-D4": 202.6, "ωB97M(2)": 209.7, "CCSD(T)": 209.3}, {"member": "WO2(OiPr)2 (X = OiPr, isopropoxo)", "ωB97M-V": 173.5, "PBE0-D3(BJ)": 179.1, "r²SCAN-D4": 173.8, "ωB97M(2)": 172.2, "CCSD(T)": 179.0}], "agreement": {"margin": 4.0, "all methods": {"on_each_member's_sign": {"agree": 2, "disagree": 0}, "on_each_pair's_order": {"agree": 1, "disagree": 0}}, "PBE0-D3(BJ) against ωB97M-V": {"on_each_member's_sign": {"agree": 2, "disagree": 0}, "on_each_pair's_order": {"agree": 1, "disagree": 0}, "mean_difference": 3.05, "mean_absolute_difference_as_percent_of_the_mean_size": 1.6, "mean_absolute_difference_in_changes_between_members_as_percent_of_their_mean_size": 12.4}, "r²SCAN-D4 against ωB97M-V": {"on_each_member's_sign": {"agree": 2, "disagree": 0}, "on_each_pair's_order": {"agree": 1, "disagree": 0}, "mean_difference": -5.9, "mean_absolute_difference_as_percent_of_the_mean_size": 3.2, "mean_absolute_difference_in_changes_between_members_as_percent_of_their_mean_size": 30.1}, "ωB97M(2) against ωB97M-V": {"on_each_member's_sign": {"agree": 2, "disagree": 0}, "on_each_pair's_order": {"agree": 1, "disagree": 0}, "mean_difference": -3.15, "mean_absolute_difference_as_percent_of_the_mean_size": 1.6, "mean_absolute_difference_in_changes_between_members_as_percent_of_their_mean_size": 9.0}, "CCSD(T) against ωB97M-V": {"on_each_member's_sign": {"agree": 2, "disagree": 0}, "on_each_pair's_order": {"agree": 1, "disagree": 0}, "mean_difference": 0.05, "mean_absolute_difference_as_percent_of_the_mean_size": 2.8, "mean_absolute_difference_in_changes_between_members_as_percent_of_their_mean_size": 26.5}}}]}